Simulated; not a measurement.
{"formula": "BaLaAgSe3", "space_group": "Cmcm", "property": "dielectric response", "method": {"name": "r²SCAN perturbation theory for the field, and r²SCAN+rVV10 finite displacements for the vibrations, at 0 K", "program": "dft", "known_error": "In our tests against measurements, in r²SCAN, electronic permittivities over 5, in transition metals' compounds, were typically 16% too high (12 crystals), and static ones under 20 in those compounds were 13% off (10, mostly measured at room temperature)."}, "notes": ["The indices and the reflectance, at normal incidence, hold well below the gap and above the vibrations, and the polarisability is by Clausius and Mossotti's relation. A single permittivity is a mean over directions, and the single index and the reflectance follow from the mean electronic permittivity. The principal indices are listed lowest first, and the birefringence is their spread.", "Tensors have x along a and y in the plane of a and b, and a Born tensor is that of the atom at its site's listed position, with a row for each direction of the field. An element's sites are numbered in the structure's order.", "The listed frequencies are harmonic, at Γ and transverse, with each degenerate set given once. Stability away from Γ wasn't calculated.", "The remaining notes are on the crystal's structure and ground state.", "r²SCAN+rVV10 puts Cu's and Ag's filled d levels too high, so such a compound's gap is typically 0.6 to 1.1 eV too narrow, and can close."], "values": {"static_permittivity": 14.5, "electronic_permittivity": 6.4, "ionic_permittivity": 8.13, "refractive_index": 2.53, "principal_refractive_indices": [2.446, 2.553, 2.589], "birefringence": 0.142, "reflectance_below_the_gap": 0.188, "electronic_polarisability_Å3_per_formula_unit": 26.3, "static_permittivity_tensor": [[15.2, 0, 0], [0, 12.1, 0], [0, 0, 16.3]], "electronic_permittivity_tensor": [[6.7, 0, 0], [0, 5.98, 0], [0, 0, 6.52]], "born_charges_e": [{"site": "Ag", "mean": 0.61, "tensor": [[0.68, 0, 0], [0, 0.6, 0], [0, 0, 0.56]]}, {"site": "Ba", "mean": 2.91, "tensor": [[2.74, 0, 0], [0, 3.39, 0], [0, 0, 2.6]]}, {"site": "La", "mean": 3.82, "tensor": [[4.47, 0, 0], [0, 2.61, -0.17], [0, -0.25, 4.38]]}, {"site": "Se1", "mean": -2.46, "tensor": [[-2.24, 0, 0], [0, -2.08, 0], [0, 0, -3.05]]}, {"site": "Se2", "mean": -2.44, "tensor": [[-2.82, 0, 0], [0, -2.27, 0.25], [0, 0.41, -2.24]]}], "infrared_active_frequencies_cm-1": [42, 66, 74, 79, 80, 83, 100, 119, 124, 132, 151, 152, 157, 162, 167, 177], "permittivity_that_each_adds": [0.57, 0.01, 0.12, 0.85, 0.04, 0.02, 1.18, 0.02, 2.55, 1.26, 0.33, 0.23, 0.49, 0.36, 0.07, 0.04], "other_optical_frequencies_cm-1": [50, 52, 55, 56, 74, 76, 90, 117, 120, 120, 128, 139, 150, 151, 166, 168, 170], "highest_polar_longitudinal_frequency_cm-1": 198}, "structure": {"cell": {"a": 4.375, "b": 14.167, "c": 11.079}, "sites": [["Ag", "4c", 0, 0.4714, 0.25], ["Ba", "4c", 0, 0.7497, 0.25], ["La", "4a", 0, 0, 0], ["Se", "4c", 0, 0.0813, 0.25], ["Se", "8f", 0, 0.3591, 0.0605]], "relaxed_in": "r²SCAN+rVV10", "starting_structure": "a calculated one from the Alexandria database"}, "ground_state": {"method": "r²SCAN+rVV10", "program": "dft", "energy_above_hull_meV_per_atom": 0, "magnetic_order": "none"}, "notes_on_the_results": {"notes": ["Of the 8.13 that the ions add to the mean permittivity, 2.55 comes from the vibration at 124 cm⁻¹ (kinetic energy 53% Se and 41% La), 1.26 from that at 132 cm⁻¹ (46% Se and 45% La) and 1.18 from that at 100 cm⁻¹ (66% Ba and 25% Se). The lowest vibration that adds 0.1 or more is at 42 cm⁻¹ (37% Ba, 29% Se and 28% La), and adds 0.57. The polar vibrations' mean frequency, weighted by what each adds and taken over inverse squares, is 94 cm⁻¹.", "The lowest optical vibration's kinetic energy is 37% Ba, 29% Se and 28% La, and the highest one's 52% Se, 34% La and 14% Ag.", "The structure's symmetry forbids piezoelectricity."]}, "run_times": {"this_property": ["r²SCAN+rVV10 finite-difference Γ-point phonons with their ground state (12 atoms, 40 k-points): 68 s on 16 vCPUs (AMD EPYC).", "r²SCAN DFPT permittivity and Born charges with their ground state (12 atoms, 40 k-points, further k-points of its own for the field's response): 41 s on 16 vCPUs (AMD EPYC).", "Together these used 29 vCPU-minutes."]}}